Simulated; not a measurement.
{"formula": "Ba2WO5", "space_group": "Pnma", "property": "core-level binding energy in X-ray photoemission", "of": {"line": "O 1s"}, "method": {"name": "HSE06 without the valence electrons' spin–orbit coupling, with a core electron taken out of one atom in a supercell of 64 atoms, and the valence electrons relaxed (ΔSCF)", "program": "dft", "known_error": "In our tests without moments, this calculation in HSE06 missed 25 measured lines of B to Ti by 0.45 eV on average, mostly on the low side."}, "notes": ["The hole leaves the supercell charged. The DFT code adds 0.48 eV for its periodic images, with the electrons' permittivity of 4.1 to 4.4 that it gives in r²SCAN.", "Counted from the valence band's top, an energy tells as much of that top as of the atom's charge, and a spectrum that is counted from the Fermi level would lie higher.", "The sites of O are numbered as the structure lists them, and a value without a site is the mean over its atoms.", "The energies are the calculation's own, with no measured line to set their scale. In the supercell, the DFT code's search for a lower state of the electrons was off. Satellites, vibrations and surfaces are left out.", "The remaining notes are on the crystal's structure and ground state.", "In a wide-gap oxide of Ti, V, Nb, Ta, Mo or W, the gap in r²SCAN is typically 0 to 15% below the measured edge of absorption, by our tests."], "values": {"binding_energy_from_the_valence_band_top_eV": 526.45, "binding_energy_from_the_valence_band_top_by_site_eV": {"O1": 526.21, "O2": 526.22, "O3": 526.32, "O4": 526.76}, "counted_from": "the valence band's top"}, "structure": {"cell": {"a": 7.422, "b": 5.736, "c": 11.533}, "sites": [["Ba", "4c", 0.0218, 0.25, 0.2143], ["Ba", "4c", 0.3229, 0.25, 0.9158], ["W", "4c", 0.322, 0.25, 0.5657], ["O", "4a", 0, 0, 0], ["O", "4c", 0.2251, 0.25, 0.4092], ["O", "4c", 0.4734, 0.25, 0.6947], ["O", "8d", 0.1768, 0.0103, 0.6143]], "relaxed_in": "r²SCAN", "starting_structure": "a calculated one from the Materials Project"}, "ground_state": {"method": "r²SCAN", "program": "dft", "energy_above_hull_meV_per_atom": 0, "magnetic_order": "none"}, "notes_on_the_results": {"notes": ["The same calculation in plain r²SCAN gives a mean of 527.86 eV. Part of that difference is the core's own, and alike in all of the element's crystals."]}, "run_times": {"this_property": ["HSE06 single point (32 atoms, 8 k-points): 58 s on 16 vCPUs (AMD EPYC).", "r²SCAN DFPT permittivity and Born charges with their ground state (32 atoms, 16 k-points, 72-point k-mesh for the field's response in a reduced basis): 10 min on 16 vCPUs (Intel Xeon).", "pydefect, image-charge correction: 3 s on 4 vCPUs (AMD EPYC).", "HSE06 ΔSCF core-level binding energy from a ground state and a spin-polarised core-hole run, 2 runs (64 atoms, 4 k-points): 9.8 to 11 min each on 32 vCPUs (AMD EPYC).", "HSE06 ΔSCF core-level binding energy from a ground state and a spin-polarised core-hole run, 2 runs (64 atoms, 4 k-points): 11 to 24 min each on 16 vCPUs (AMD EPYC).", "r²SCAN single point (32 atoms, 8 k-points): 8 s on 4 vCPUs (AMD EPYC).", "r²SCAN ΔSCF core-level binding energy from a ground state and a spin-polarised core-hole run, 4 runs (64 atoms, 4 k-points): 27 to 36 s each on 16 vCPUs (AMD EPYC), summing to 2.0 min.", "Together these used 24 vCPU-hours."]}}